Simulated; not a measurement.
{"formula": "Cu5O2(AsO4)2", "space_group": "P-1", "property": "lattice thermal conductivity", "of": {"temperature_K": 600}, "method": {"name": "the phonons' Boltzmann equation with three-phonon, four-phonon and isotope scattering but none by spins, and wave-like tunnelling between branches, on forces from r²SCAN", "program": "The DFT code, phono3py 4.13 and FourPhonon 1.3, with our own scripts for the force constants", "known_error": "In our tests near 300 K, some in PBEsol, crystals that were too anharmonic for this method or had imaginary modes came out at 0.3 to 4 times the measured value."}, "notes": ["The crystal is taken as perfectly ordered, and any mixing of its elements on one kind of site, as in a solid solution, would usually lower the conductivity, and greatly if their masses differ widely.", "The forces are those of the antiferromagnetic state that was calculated, at 0 K. Heat that the spins carry is left out, and so is their scattering of phonons. That scattering would lower the lattice's part, above all where the spins are disordered. In our test at 300 K, MnF₂, MnO and MnTe, and NiO and Fe₂O₃ with a U, came out at 0.7 to 1.4 times their measured conductivities, but Cr₂O₃ at 3.4 times.", "An element's sites are numbered in the order in which the structure lists them.", "Wavevectors q are in the reciprocal axes of the conventional cell.", "The remaining notes are on the crystal's structure and ground state.", "r²SCAN can choose the wrong magnetic order, or give one to a crystal that really has none."], "caution": "Some of these results are doubtful; see the notes after them.", "values": {"conductivity_W_per_m_K": null}, "structure": {"cell": {"a": 5.133, "b": 6.236, "c": 6.3, "alpha": 100.51, "beta": 96.12, "gamma": 95.13}, "sites": [["Cu", "1a", 0, 0, 0], ["Cu", "2i", 0.1396, 0.6632, 0.2206], ["Cu", "2i", 0.2586, 0.1238, 0.5563], ["As", "2i", 0.4088, 0.6636, 0.7716], ["O", "2i", 0.0174, 0.9424, 0.2849], ["O", "2i", 0.1962, 0.436, 0.6655], ["O", "2i", 0.2838, 0.3902, 0.1508], ["O", "2i", 0.2924, 0.8079, 0.9912], ["O", "2i", 0.4215, 0.8164, 0.5723]], "relaxed_in": "r²SCAN", "starting_structure": "a calculated one from the Materials Project"}, "ground_state": {"method": "r²SCAN", "program": "dft", "energy_above_hull_meV_per_atom": 15, "magnetic_order": "antiferromagnetic"}, "notes_on_the_results": {"notes": ["The conductivity isn't settled, since at 600 K the calculated widths of its phonons are on average 10.1% of their frequencies, and we trust this perturbation theory only up to 8%. The fitted force constants give no imaginary phonon.", "The solution itself came to 1.51 W/(m K), as a mean over directions. That and the figures below may be far off, and count as no values. In our tests, crystals that were too anharmonic mostly came out at 0.4 to 0.9 times their measured conductivities, but CuI at 4 times. The force constants were fitted to the forces in 70 randomly displaced supercells, with Born charges found by perturbation theory with PBEsol+U, on the crystal as relaxed in that, with a U of 7 eV on Cu.", "By direction, the solution came to 1.85 W/(m K) along a, 1.50 along b and 1.41 along c, and its principal values are 0.82, 1.54 and 2.18. The lowest lies 37° from the normal to a and b.", "The heat capacity is 3.31 MJ/(m³ K). In displacements as large as classical thermal motion's, the cubic forces are 25% of the harmonic ones. The strongest bonds set that figure, which says little of a loosely held atom. Over all the modes, most of which carry little heat, the phonons' widths are on average 10.1% of their frequencies. Four-phonon collisions make 35% of the scattering of those that carry the heat.", "Half of the heat is carried by phonons below 46 cm⁻¹, and nine tenths below 242, in a spectrum that reaches 863 and whose widest gap runs from 659 to 734. Half is carried by free paths of over 7.9 nm, in modes that hold 0.35% of the heat capacity. Half is carried by phonons that are faster than 2.6 km/s, and half by those that live longer than 2.2 ps. These medians follow whichever modes still carry the heat, so more scattering can raise them. Those figures are of the mean over directions. In the worst one, half of the heat is carried by modes that hold 0.15% of the heat capacity, and the carriers' velocities have a median component that way of 1.5 km/s, and their lifetimes a median of 4.0 ps. In the best, those are 0.21%, 2.2 km/s and 3.6 ps.", "By frequency, in steps of 50 cm⁻¹ from zero, the shares of the heat are 53, 17, 12, 6, 4, 2, 1, 1 and 1%, with 5% above 450. By branch, counted from the lowest at each wavevector, the first 6 carry 20, 28, 16, 3, 2 and 2%, and the other 45 together 30%.", "These are the 8 modes with the largest shares of the heat on this mesh of 441 wavevectors, each with its number of equivalent wavevectors, its frequency, speed and lifetime, and their joint share: branch 3 at q = (1/9, 0, 0), ×2, 40 cm⁻¹, 6.5 km/s, 6.4 ps, 5.3%; branch 2 at q = (1/9, 0, 0), ×2, 25 cm⁻¹, 3.5 km/s, 18 ps, 4.5%; branch 2 at q = (0, 1/7, 0), ×2, 28 cm⁻¹, 3.5 km/s, 16 ps, 4.4%; branch 3 at q = (0, 0, 1/7), ×2, 43 cm⁻¹, 6.1 km/s, 4.7 ps, 3.6%; branch 1 at q = (1/9, 0, 0), ×2, 19 cm⁻¹, 2.7 km/s, 24 ps, 3.6%; branch 2 at q = (0, 0, 1/7), ×2, 24 cm⁻¹, 3.2 km/s, 12 ps, 2.8%; branch 2 at q = (1/9, 0, −1/7), ×2, 36 cm⁻¹, 3.6 km/s, 7.3 ps, 1.9%; branch 1 at q = (1/9, 0, −1/7), ×2, 26 cm⁻¹, 2.5 km/s, 15 ps, 1.8%. The modes nearest Γ also stand for the longer waves that the mesh misses, so their shares, and those of the lowest frequencies, depend on the mesh. The four-phonon rates are sampled at random, so the lifetime and share of a mode that is scattered mostly that way can be far off.", "It would be 39% higher without four-phonon scattering, the same with one isotope of each element, and the same by relaxation times, which treat every collision as resisting the flow. Tunnelling between modes gives 45% of it, or 0.67 W/(m K), which is left out of the shares of the heat above. Our own correction for the longest sound waves, which phono3py's mesh samples poorly, gives 10% of the conductivity. In grains of 100 nm, whose walls scatter every phonon, it is 1.38 W/(m K), or 91% as much. Of the heat in those grains, tunnelling aside, half is carried below 58 cm⁻¹ and nine tenths below 273, and the lowest three branches carry 57%. With the bulk crystal's tunnelling, the conductivity within such a grain is 1.64 W/(m K) along a, 1.39 along b and 1.30 along c. Tunnelling isn't calculated again for the mean values without four-phonon scattering, with one isotope of each element and in grains, but is held at 0.67 W/(m K).", "By the fitted force constants, the lowest optical mode at Γ is 69 cm⁻¹, with 80% of its kinetic energy on Cu (45% on Cu3 and 30% on Cu2) and 16% on O; and the lowest mode of the waves that double the cell, at q = (0, 1/2, 0), is 38 cm⁻¹, with 68% of its kinetic energy on Cu (55% on Cu3 and 10% on Cu1), 19% on O and 13% on As. Under 40 cm⁻¹ the fit can be off by tens of cm⁻¹, and can hide a weak instability.", "At 600 K its phonons are strongly damped. Heat then also shifts their frequencies, which is left out, and can change the value by a third or more.", "A separate calculation of its harmonic spectrum, by frozen waves, found no imaginary mode at its own wavevectors.", "The remaining notes are on the crystal's structure and ground state.", "Without a U, the gap in r²SCAN of a compound with moments on an open d shell can be several times too narrow."]}, "run_times": {"this_property": ["Drawing of randomly displaced supercells: 6 s on 4 vCPUs (AMD EPYC).", "r²SCAN single point, 74 runs (spin-polarised): from 23 s (102 atoms, 4 k-points) to 5.2 min (170 atoms, 6 k-points) on 16 vCPUs (AMD EPYC), summing to 2.5 h.", "PBEsol+U single point, 3 runs (34 atoms, spin-polarised): from 11 s (24 k-points) to 31 s (96 k-points) on 16 vCPUs (AMD EPYC), summing to 58 s.", "PBEsol+U search for the lowest filling of the orbitals (34 atoms, 8 k-points, spin-polarised, light settings): 31 s on 4 vCPUs (AMD EPYC).", "PBEsol+U relaxation (34 atoms, 24 k-points, spin-polarised, 8 steps): 33 s on 16 vCPUs (AMD EPYC).", "PBEsol+U single point with band energies, 2 runs (34 atoms, 96 k-points, spin-polarised): 85 s (bands at 22 k-points) and 87 s (bands at 112 k-points) on 16 vCPUs.", "PBEsol+U DFPT permittivity and Born charges with their ground state (34 atoms, 60 k-points, 96-point k-mesh for the field's response in a reduced basis, spin-polarised): 14 min on 32 vCPUs (AMD EPYC).", "phono3py and FourPhonon, phonon Boltzmann transport with three-phonon scattering and randomly sampled four-phonon processes, after a fit of force constants to given forces (17 atoms, 441 three-phonon q-points): 13 min on 16 vCPUs (AMD EPYC).", "Together these used 52 vCPU-hours."]}}